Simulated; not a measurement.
{"formula": "Zn3BeSe4", "space_group": "I-42m", "property": "lattice thermal conductivity", "of": {"temperature_K": 600}, "method": {"name": "the phonons' Boltzmann equation with three-phonon, four-phonon and isotope scattering, and wave-like tunnelling between branches, on forces from r²SCAN", "program": "The DFT code, phono3py 4.13 and FourPhonon 1.3, with our own scripts for the force constants", "known_error": "In our test of r²SCAN near 300 K on 44 crystals that are bonded in three dimensions, it lay typically 13% above single crystals' measured values and 50% above polycrystals', and one in ten was off by a factor of 2."}, "notes": ["Zn and Be are ordered here on sites with like surroundings, over which a real sample may mix them at random. The conductivity is the ordered model's. Scattering by disorder is left out, so the disordered alloy's may be several times lower, above all where it mixes unlike masses.", "The conductivity is a mean over directions, for the perfect lattice as it is at 0 K, whether or not that survives to this temperature.", "The force constants were fitted to the forces in 140 randomly displaced supercells, with Born charges found by perturbation theory with r²SCAN.", "The strongest bonds set the cubic forces' share, which says little of a loosely held atom.", "The carriers' medians are weighted by the heat that each mode carries, and that of the free path needn't be the product of the other two. These medians follow whichever modes still carry the heat, so more scattering can raise them.", "Branches are counted from the lowest at each wavevector.", "The phonons' mesh has 1,210 wavevectors, and a listed mode's share of the heat is that of all its equivalent wavevectors together. The modes nearest Γ also stand for the longer waves that the mesh misses, so their shares, and those of the lowest frequencies, depend on the mesh. The four-phonon rates are sampled at random, so the lifetime and share of a mode that is scattered mostly that way can be far off.", "Tunnelling between branches is in the conductivity, and is left out of the shares of the heat and of the medians.", "The grains' walls are taken to scatter every phonon. The values by axis within one grain have the bulk crystal's tunnelling.", "An element's sites are numbered in the order in which the structure lists them.", "Wavevectors q are in the reciprocal axes of the conventional cell.", "The remaining notes are on the crystal's structure and ground state.", "The gap in r²SCAN is typically 20 to 30% too narrow, by our tests."], "values": {"conductivity_W_per_m_K": 6.8, "conductivity_by_axis_W_per_m_K": {"a": 6.9, "b": 6.9, "c": 6.6}, "isotopically_pure_conductivity_W_per_m_K": 6.9, "conductivity_in_100_nm_grains_W_per_m_K": 3.8, "conductivity_by_axis_within_one_100_nm_grain_W_per_m_K": {"a": 3.9, "b": 3.9, "c": 3.5}, "frequency_below_which_heat_is_carried_in_100_nm_grains_cm-1": {"50%": 57, "90%": 120}, "percent_of_heat_by_the_lowest_three_branches_in_100_nm_grains": 73, "lattice_thermal_diffusivity_mm2_per_s": 3.5, "isochoric_heat_capacity_MJ_per_m3_K": 1.91, "heat_carriers": {"median_free_path_nm": 73, "median_speed_km_per_s": 2.3, "median_lifetime_ps": 25, "percent_of_heat_capacity_that_carries_half_the_heat": 1.0}, "frequency_below_which_heat_is_carried_cm-1": {"50%": 47, "90%": 93}, "percent_of_heat_by_frequency_cm-1": {"0 to 20": 11, "20 to 40": 29, "40 to 60": 31, "60 to 80": 16, "80 to 100": 6, "100 to 120": 2, "120 to 140": 1, "over 140": 5}, "percent_of_heat_by_branch": {"1": 34, "2": 24, "3": 26, "4": 2, "5": 2, "6": 3, "7 to 24": 9}, "modes_that_carry_the_most_heat": [{"branch": 3, "at": "q = (1/11, 0, 0)", "equivalent_wavevectors": 4, "frequency_cm-1": 24, "speed_km_per_s": 4.4, "lifetime_ps": 110, "percent_of_heat": 4.4}, {"branch": 3, "at": "q = (1/11, 0, 1/5)", "equivalent_wavevectors": 8, "frequency_cm-1": 39, "speed_km_per_s": 4.6, "lifetime_ps": 52, "percent_of_heat": 4.3}, {"branch": 1, "at": "q = (1/11, 0, 1/5)", "equivalent_wavevectors": 8, "frequency_cm-1": 17, "speed_km_per_s": 2.1, "lifetime_ps": 180, "percent_of_heat": 3.2}, {"branch": 1, "at": "q = (1/11, 0, 0)", "equivalent_wavevectors": 4, "frequency_cm-1": 16, "speed_km_per_s": 2.8, "lifetime_ps": 150, "percent_of_heat": 2.6}, {"branch": 3, "at": "q = (0, 0, 1/5)", "equivalent_wavevectors": 2, "frequency_cm-1": 27, "speed_km_per_s": 4.4, "lifetime_ps": 85, "percent_of_heat": 2.0}, {"branch": 3, "at": "q = (1/11, 1/11, 1/5)", "equivalent_wavevectors": 8, "frequency_cm-1": 50, "speed_km_per_s": 4.8, "lifetime_ps": 24, "percent_of_heat": 1.9}, {"branch": 3, "at": "q = (2/11, 1/11, 1/5)", "equivalent_wavevectors": 16, "frequency_cm-1": 65, "speed_km_per_s": 4.4, "lifetime_ps": 17, "percent_of_heat": 1.9}, {"branch": 3, "at": "q = (1/11, 1/11, 0)", "equivalent_wavevectors": 4, "frequency_cm-1": 37, "speed_km_per_s": 4.6, "lifetime_ps": 45, "percent_of_heat": 1.8}], "heat_capacity_weighted_anharmonic_linewidth_percent_of_frequency": 2.0, "that_linewidth_without_four_phonon_scattering_percent": 0.9, "cubic_forces_at_classical_thermal_displacements_percent_of_harmonic": 28, "four_phonon_percent_of_heat_carrying_phonons_scattering": 23, "tunnelling_percent_of_conductivity": 2}, "structure": {"cell": {"a": 5.542, "c": 11.049}, "sites": [["Zn", "2a", 0, 0, 0], ["Zn", "4d", 0, 0.5, 0.25], ["Be", "2b", 0, 0, 0.5], ["Se", "8i", 0.2342, 0.2342, 0.3815]], "relaxed_in": "r²SCAN", "starting_structure": "a calculated one from the Alexandria database"}, "ground_state": {"method": "r²SCAN", "program": "dft", "energy_above_hull_meV_per_atom": 10, "magnetic_order": "none"}, "notes_on_the_results": {"notes": ["The conductivity would be 35% higher without four-phonon scattering, and 1% lower in the relaxation-time approximation.", "Our own correction for the longest sound waves, which phono3py's mesh samples poorly, gives 11% of the conductivity.", "Tunnelling isn't calculated again for the mean values without four-phonon scattering, with one isotope of each element and in grains, but is held at 0.16 W/(m K).", "By the fitted force constants, the lowest optical mode at Γ is 81 cm⁻¹, moving the atoms mostly perpendicular to c, with 58% of its kinetic energy on Zn (30% on Zn1 and 28% on Zn2) and 41% on Se; and the lowest mode of the waves that double the cell, at q = (1/2, 1/2, 0), is 60 cm⁻¹, moving the atoms mostly perpendicular to c, with 53% of its kinetic energy on Zn (53% on Zn2) and 47% on Se.", "A separate calculation of its harmonic spectrum, by frozen waves, found no imaginary mode at its own wavevectors."]}, "run_times": {"this_property": ["Drawing of randomly displaced supercells: 1 s on 4 vCPUs (AMD EPYC).", "r²SCAN single point, 64 runs: from 10 s (40 atoms, 12 k-points) to 35 s (40 atoms, 24 k-points) on 16 vCPUs (AMD EPYC), summing to 16 min.", "r²SCAN single point, 80 runs: from 15 s (24 atoms, 9 k-points) to 46 s (32 atoms, 12 k-points) on 4 vCPUs (AMD EPYC), summing to 37 min.", "r²SCAN DFPT permittivity and Born charges with their ground state (8 atoms, 5×5×5 k-mesh, further k-points of its own for the field's response): 10 s on 16 vCPUs (AMD EPYC).", "phono3py and FourPhonon, phonon Boltzmann transport with three-phonon scattering and randomly sampled four-phonon processes, after a fit of force constants to given forces (8 atoms, 1,210 three-phonon q-points): 2.4 min on 16 vCPUs (AMD EPYC).", "Together these used 7.3 vCPU-hours."]}}